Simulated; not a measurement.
{"formula": "Mn", "space_group": "Im-3m", "property": "relaxed structure and formation energy", "method": {"name": "r²SCAN", "program": "dft", "known_error": "On elements in our tests, it missed measured volumes by 1.5% on average. Its competing phases and elements may have used any of our builds. Put on one zero, their energies agreed within 0.13 meV per atom in nine of ten, but about one magnetic run in fifty ended in another state."}, "notes": ["A learned potential took the relaxation's first steps, and DFT finished it. No distortion of lower symmetry was looked for, except any that an order of spins or orbitals brings, so the crystal may be unstable against one.", "The hull is built from a list of measured and predicted phases of these elements, in the same method. Most of those were relaxed by a learned potential and then loosely by DFT, which in a few left the potential's cell as it was.", "In our tests the cohesive energies of 22 transition metals missed by 0.4 eV per atom on average, and a compound carries its elements' errors in proportion.", "The states at the Fermi level are averaged over about 0.1 eV.", "r²SCAN can give a metal moments that are too large, or that the real one lacks, and can choose the wrong order.", "r²SCAN's large moments on Mn made several metals' volumes over 5% too large in our tests."], "caution": "Some of these results are doubtful; see the notes after them.", "values": {"formation_energy_eV_per_atom": 0.0, "energy_above_hull_meV_per_atom": 0, "cohesive_energy_eV_per_atom": 3.23, "band_gap_eV": 0.0, "states_at_fermi_level_per_eV_per_atom": 0.71, "unenhanced_sommerfeld_coefficient_mJ_per_K2_per_mol_of_atoms": 1.66, "density_g_per_cm3": 6.11, "volume_Å3_per_atom": 14.92, "magnetic_order": "antiferromagnetic", "kind_of_order_is_decided_in_this_method": true, "net_moment_μB_per_formula_unit": 0.0, "dimensions_of_bonding": 3, "is_polar": false, "nearest_neighbours_Å": {"Mn–Mn": 2.69}, "neighbours": {"Mn": "14 Mn (8 at 2.69 and 6 at 3.10 Å)"}}, "measured": ["Measured on Mn (cubic): Sommerfeld coefficient 14 mJ/(K²·mol of atoms).", "Measured on Mn (α, I-43m): Sommerfeld coefficient 13.8 mJ/(K²·mol of atoms).", "Measured on Mn (I-43m): Sommerfeld coefficient 14 mJ/(K²·mol of atoms) (low-temperature calorimetry).", "Measured on Mn (β, P4132): band gap 0 eV (metallic, no gap).", "Measured on Mn (P4132): band gap 0 eV (a metal, no gap).", "Measured on Mn (phase not stated): band gap 0 eV (a metal, no gap).", "Measured on Mn (I-43m): cohesive energy 279 kJ/mol.", "Measured on Mn (I-43m): cohesive energy 2.98 eV per atom.", "Measured on Mn (I-43m): cohesive energy 68 kcal/mol, or 2.95 eV per atom (298 K).", "Measured: density 6.28 g/cm³ (δ).", "Measured: density 6.24 g/cm³ (δ, high-temperature phase, first solid formed on freezing).", "Measured on Mn (β, P4332): formation enthalpy 2 kJ/mol, or 0.021 eV/atom (298 K).", "Measured on Mn (I-43m): volume 12.20 Å³/atom (diffraction).", "Measured on Mn (I-43m): volume 12.21 Å³/atom (298 K, diffraction)."], "structure": {"cell": {"a": 3.102}, "sites": [["Mn", "2a", 0, 0, 0]], "relaxed_in": "r²SCAN", "before_relaxation": {"source": "a calculated one from the Alexandria database", "space_group": "Fm-3m", "cell": {"a": 3.507}, "sites": [["Mn", "4a", 0, 0, 0]]}}, "notes_on_the_results": {"notes": ["The crystal's relaxation began in space group Fm-3m with 1 atom in the primitive cell, and didn't keep that symmetry.", "The formation energy is relative to antiferromagnetic δ-Mn (lower in r²SCAN than its usual form).", "Another structure of this formula, a measured one (COD 9011068) in space group I-43m, lies 119 meV per atom above the crystal.", "Not all of this formula's structures in our list were calculated, and another may lie nearer to the crystal in energy than the one that is 119 meV per atom higher."]}, "run_times": {"relaxation_and_ground_state": ["The learned potential PET-OMat, first guess at the structure, which DFT may not use (1 atom): 7 s on 4 vCPUs (Intel Xeon).", "r²SCAN single point, 15 runs (spin-polarised): from 3 s (1 atom, 9×9×9 k-mesh) to 11 s (4 atoms, 1,024 k-points, light settings) on 4 vCPUs (AMD EPYC), summing to 81 s.", "r²SCAN relaxation, 8 runs (spin-polarised): from 9 s (1 atom, 18×18×18 k-mesh, 4 steps) to 18 s (2 atoms, 2,916 k-points, 11 steps) on 4 vCPUs (AMD EPYC), summing to 93 s.", "r²SCAN relaxation, 2 runs (spin-polarised): 9 s (2 atoms, 6,750 k-points, 7 steps) and 11 s (4 atoms, 648 k-points, 9 steps) on 16 vCPUs.", "r²SCAN single point with band energies (2 atoms, 6,750 k-points, bands at 231 k-points, spin-polarised): 9 s on 4 vCPUs (AMD EPYC).", "Together these used 18 vCPU-minutes."]}}